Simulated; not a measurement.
{"subject": "Segregation of S in place of Ru to the Σ5 (210)[001] symmetric tilt boundary of RuAl (CsCl type)", "series": ["Guests in place of Ru at the Σ5 (210)[001] symmetric tilt boundary of RuAl (CsCl type), in which the guest changes", "S in place of Ru at the grain boundaries of RuAl (CsCl type), in which the boundary changes"], "method": "Plane-wave PAW r²SCAN, at a cutoff of 450 eV, with no spin–orbit coupling, zero-point energy or entropy. The periodic cell has 204 sites and one guest for every 1.19 nm² of the boundary, 8.9 Å from its images. Its size is fixed, and its second boundary, whose atoms are held, is 11.6 Å away. The learned potential PET-MAD proposed forms at the boundary from 59 starts. r²SCAN relaxed 5 of those forms, mostly the likeliest to be lowest. The perfect crystal, in a cell of 128 sites, was searched likewise. Throughout, the perfect crystal included, the guest replaces one Ru atom. It may prefer another sort of site, which isn't compared here. A guest beside a vacancy wasn't tried, and a large one may lie lower there. Relaxations ran to 0.015 eV/Å, looser than the program's default, on 3 k-points with a Gaussian smearing of 0.25 eV. Each energy is a single point on 20 k-points, at a smearing of 0.15 eV, with a search for lower electronic states, extrapolated to no smearing. In those the program solves a few k-points and interpolates to the rest, which isn't its default, and the search's trials take a coarser mesh. The other cells' meshes are about as dense. The other methods are such single points on r²SCAN's lowest structures, scaled to their own volume of RuAl: PBEsol (360 eV, lengths × 0.9975) and RPBE (360 eV, lengths × 1.0131). Neighbours are an element's atoms up to 1.25 times as far as its nearest. A segregation energy is a form's energy less that of the guest's lowest form in the perfect crystal, so a negative one means that the boundary binds it. Whether the guest would dissolve or precipitate isn't tested.", "known_errors": "In our tests on 6 cases in conducting compounds, twice the area moved the lowest segregation energy by 0.03 eV on average (3% of the mean size, and at most 0.05 eV), and the change in the work of separation by 0.02 eV on average (2% of the mean size, and at most 0.03 eV). Harder searches on other potentials found a form over 0.05 eV lower, in the bulk or at the boundary, in 1 of 20 random cases, and on the faces in 1 of 20. The wider cells were of NiAl, RuAl and TiN, the searches were in those, ZrN and TaN, and neither had a silicide or an antisite.", "lab_check": "Too few measurements could be compared to pass or fail our segregation energies in conducting compounds. Against the only one, a loosely measured free energy in NiAl, r²SCAN bound the guest too strongly, by 438% of the measured size.", "clean_boundary": {"method": "r²SCAN", "crystal": "CsCl type", "sigma": 5, "disorientation_deg": 36.87, "energy_J_m2": 1.198, "excess_volume_A": 0.22, "work_of_separation_J_m2": 3.83, "roomiest_hole_radius_A": 2.08, "roomiest_hole_radius_in_the_bulk_A": 1.67, "repeat_in_coincidence_cells": 2, "found_by": "A search of 1,671 trials on interatomic potentials, ranked by the learned PET-MAD, varied the grains' slide, the boundary's number of atoms and its repeat, at the crystal's composition. r²SCAN relaxed the lowest candidates, and this is the lowest of those that ended soundly, or the simplest that ties with it."}, "in_the_perfect_crystal": [{"form": "in place of Ru", "r²SCAN": {"site_without_the_guest": {"neighbours": "8 Al at a mean 2.58 Å and 6 Ru at a mean 2.98 Å", "Voronoi_volume_A3": 13.3}, "guest_off_that_site_A": 0.57, "guest_to_neighbours_A": {"Al": [2.34, 2.62, 2.62, 2.62, 2.91, 2.91, 2.92], "Ru": [2.57, 2.58, 2.58]}, "guest_Voronoi_volume_A3": 14.4, "largest_move_of_the_host_A": 0.32, "guest_Bader_charge_e": -1.23}}], "at_the_boundary": [{"form": "in place of Ru, 0.8 Å from the plane (the roomiest site)", "such_places_per_nm2": 2.51, "r²SCAN": {"site_without_the_guest": {"neighbours": "3 Al at a mean 2.67 Å and 8 Ru at a mean 2.77 Å", "Voronoi_volume_A3": 15.0}, "guest_off_that_site_A": 0.36, "guest_to_neighbours_A": {"Ru": [2.29, 2.29, 2.35, 2.35], "Al": [2.53, 2.78, 2.89, 3.0]}, "guest_Voronoi_volume_A3": 14.0, "largest_move_of_the_host_A": 0.25, "guest_Bader_charge_e": -0.75, "segregation_energy_eV": -2.09}}, {"form": "in place of Ru, 0.4 Å from the plane", "such_places_per_nm2": 2.51, "r²SCAN": {"site_without_the_guest": {"neighbours": "8 Al at a mean 2.67 Å and 8 Ru at a mean 3.14 Å", "Voronoi_volume_A3": 14.5}, "guest_off_that_site_A": 1.28, "guest_to_neighbours_A": {"Ru": [2.28, 2.28, 2.33], "Al": [2.65, 2.65, 2.77, 2.77, 3.12, 3.12]}, "guest_Voronoi_volume_A3": 14.9, "largest_move_of_the_host_A": 0.31, "guest_Bader_charge_e": -0.89, "segregation_energy_eV": -0.71}}, {"form": "in place of Ru, 2.1 Å from the plane", "such_places_per_nm2": 2.51, "r²SCAN": {"site_without_the_guest": {"neighbours": "7 Ru at a mean 2.84 Å and 6 Al at a mean 2.62 Å", "Voronoi_volume_A3": 13.6}, "guest_off_that_site_A": 0.72, "guest_to_neighbours_A": {"Ru": [2.22, 2.22, 2.29], "Al": [2.74, 2.74, 2.78, 2.78, 3.3, 3.3]}, "guest_Voronoi_volume_A3": 14.5, "largest_move_of_the_host_A": 0.23, "guest_Bader_charge_e": -0.76, "segregation_energy_eV": -0.63}}, {"form": "in place of Ru, 1.5 Å from the plane", "such_places_per_nm2": 2.51, "r²SCAN": {"site_without_the_guest": {"neighbours": "6 Al at a mean 2.55 Å and 7 Ru at a mean 2.88 Å", "Voronoi_volume_A3": 13.2}, "guest_off_that_site_A": 0.66, "guest_to_neighbours_A": {"Ru": [2.27, 2.27, 2.27], "Al": [2.59, 2.59, 2.63, 2.63, 3.22, 3.22]}, "guest_Voronoi_volume_A3": 13.5, "largest_move_of_the_host_A": 0.23, "guest_Bader_charge_e": -0.98, "segregation_energy_eV": -0.43}}, {"form": "in place of Ru, 3.9 Å from the plane (the tightest site)", "such_places_per_nm2": 2.51, "r²SCAN": {"site_without_the_guest": {"neighbours": "8 Al at a mean 2.55 Å and 6 Ru at a mean 3.01 Å", "Voronoi_volume_A3": 12.9}, "guest_off_that_site_A": 0.62, "guest_to_neighbours_A": {"Al": [2.3, 2.58, 2.62, 2.64, 2.65], "Ru": [2.47, 2.48, 2.52]}, "guest_Voronoi_volume_A3": 13.4, "largest_move_of_the_host_A": 0.36, "guest_Bader_charge_e": -1.28, "segregation_energy_eV": -0.14}}], "lowest_form": {"segregation_energy_eV": {"r²SCAN": -2.09, "PBEsol": -2.08, "RPBE": -1.9}, "agreement": "The methods agree on the sign. In r²SCAN, PBEsol and RPBE the boundary binds the guest. They span 0.19 eV, or 9% of the largest."}, "cohesion": {"method": "The cell is parted at the weakest cut that was found for the clean boundary (others may be as weak) by 13 Å of vacuum, with a dipole correction, and relaxed. The change in the work of separation is the guest's energy on the faces less that in its lowest form at the boundary (Rice and Wang's measure), so a positive one strengthens it and a negative one embrittles it. This is ideal brittle parting, with no plasticity, and it matters only as far as the guest gathers there. r²SCAN relaxed 3 of the potential's forms on the faces.", "lab_check": "Too few measurements could be compared to pass or fail our changes to cohesion in conducting compounds. r²SCAN had the right sign for 0 of 2 guests that mechanical tests find to strengthen NiAl's boundaries, or for 2 of 2 with the guest left where the cut finds it. No other compound was checked.", "doubts": ["Some of these results are doubtful; see the notes after them."], "with_the_guest_in_its_lowest_form_on_or_just_under_either_face": {"form": "in place of Ru, 1.4 Å beneath the outermost plane of a face that ends in Al, though open to the vacuum", "r²SCAN": {"site_without_the_guest": {"neighbours": "8 Ru at a mean 2.69 Å and 3 Al at a mean 3.00 Å"}, "guest_to_neighbours_A": {"Ru": [2.35, 2.35, 2.43, 2.43, 2.47, 2.47], "Al": [2.92, 2.99, 3.33]}, "largest_move_of_the_host_A": 0.28, "guest_Bader_charge_e": -0.61, "change_in_work_function_eV": -0.08, "segregation_energy_eV": -3.46}, "change_in_work_of_separation_eV_per_guest": {"r²SCAN": -1.37, "PBEsol": -1.36, "RPBE": -1.26}, "at_this_coverage": {"r²SCAN": {"J_m2": -0.18, "percent_of_the_clean_work": -4.8}}, "agreement": "The methods agree on the sign. In r²SCAN, PBEsol and RPBE it lowers the work of separation of the boundary. They span 0.11 eV, or 8% of the largest."}, "with_the_guest_left_where_that_cut_finds_it": "the same form", "notes_on_the_results": {"doubts": ["In r²SCAN, on the faces, the cell without the guest is magnetic, which may be an artefact."]}}, "structure": {"about": "The lowest form at the boundary, relaxed in r²SCAN, in Å, from the guest outwards. The boundary is normal to z.", "cell": [[8.949, 0.0, 0.0], [0.0, 13.341, 0.0], [0.0, 0.0, 23.119]], "atoms": "S 0.00 0.00 0.00; Ru -1.49 0.85 -1.52; Ru 1.49 0.85 -1.52; Ru -1.47 -1.78 -0.45; Ru 1.47 -1.78 -0.45; Al 0.00 0.49 2.48; Al 0.00 -1.17 -2.52; Al 0.00 -2.53 1.39; Al 0.00 2.86 -0.90; Ru -1.52 2.37 1.49; Ru 1.52 2.37 1.50; Ru 3.20 0.10 0.37; Ru -3.20 0.10 0.37; Ru 1.51 -1.55 3.08; Ru -1.51 -1.55 3.08; Al 0.00 -3.87 -1.02; Al 0.00 1.54 -3.70; Al -2.95 -1.12 -2.48; Al 2.95 -1.12 -2.48; Al -2.97 0.59 2.70; Al 2.97 0.59 2.70; Al -2.99 -2.47 1.33; Al 2.99 -2.47 1.33; Al 2.99 2.78 -0.81; Al -2.99 2.78 -0.81; Al 0.00 4.34 1.38; Ru 1.50 -3.16 -3.04; Ru -1.50 -3.16 -3.04; Ru 1.49 -0.45 -4.41; Ru -1.49 -0.45 -4.41; Ru 1.51 3.46 -2.95; Ru -1.51 3.46 -2.95; Ru 4.47 0.84 -1.67; Ru -1.46 1.19 4.48; Ru 1.46 1.19 4.48; Al 0.00 3.13 3.74; Ru -4.47 -1.89 -0.57; Ru 1.50 -4.54 1.25; Ru -1.50 -4.54 1.25; Al -2.94 -3.91 -1.03; Al 2.94 -3.91 -1.03; Al -2.96 1.53 -3.75; Al 2.96 1.53 -3.75; Ru -1.50 4.90 -0.43; Ru 1.50 4.90 -0.43; Al 0.00 -0.84 5.12; Al 0.00 -3.50 3.87; Ru 4.47 2.36 1.56; Al -2.99 4.36 1.41; Al 2.99 4.36 1.41; Ru 4.47 -1.47 3.02; Al 0.00 -2.50 -5.03; Al 2.98 3.14 3.77; Al -2.98 3.14 3.77; Al -2.98 -0.82 5.13; Al 2.98 -0.82 5.13; Al -3.00 -3.50 3.84; Al 3.00 -3.50 3.84; Al 0.00 5.51 -2.45; Ru -1.49 5.19 3.13; Ru 1.49 5.19 3.13; Ru 1.48 -5.80 -1.77; Ru -1.48 -5.80 -1.77; Ru 4.47 -3.15 -3.04; Ru 4.47 -0.45 -4.39; Ru -1.48 2.20 -5.74; Ru 1.48 2.20 -5.74; Al -2.98 -2.49 -5.03; Al 2.98 -2.49 -5.03; Ru -4.47 3.43 -2.94; Al 0.00 -5.14 -3.78; Al 0.00 -6.42 0.11; Al 0.00 0.24 -6.42; Al 0.00 4.15 -4.96; Ru -4.47 1.21 4.53; Ru 4.47 -4.53 1.25; Ru -1.50 -2.80 5.81; Ru 1.50 -2.80 5.81; Ru -4.47 4.89 -0.43; Al 0.00 -6.09 2.71; Al -2.99 5.53 -2.45; Al 2.99 5.53 -2.45; Al 0.00 1.90 6.50; Al -2.98 -5.14 -3.78; Al 2.98 -5.14 -3.78; Al -2.99 0.24 -6.41; Al 2.99 0.24 -6.41; Al 2.99 -6.42 0.10; Al -2.98 -6.42 0.10; Ru -1.49 3.87 5.76; Ru 1.49 3.87 5.76; Al -2.98 4.15 -4.97; Al 2.98 4.15 -4.97; Ru 1.49 -5.44 4.54; Ru -1.50 -5.44 4.54; Ru -1.49 -0.13 7.12; Ru 1.49 -0.13 7.12; Al 2.98 -6.10 2.71; Al -2.98 -6.10 2.71; Ru -1.49 -1.79 -7.01; Ru 1.49 -1.79 -7.01; Al -2.96 1.90 6.50; Al 2.96 1.90 6.50; Ru 1.49 -4.47 -5.77; Ru -1.49 -4.47 -5.77; Ru -4.47 -5.79 -1.77; Ru -4.47 5.19 3.14; Ru -4.47 2.20 -5.74; Ru -1.49 6.18 -4.41; Ru 1.49 6.18 -4.41; Al 0.00 5.87 5.17; Ru -4.47 -2.79 5.80; Al 0.00 -2.12 7.78; Al 0.00 -4.74 6.60; Al 0.00 2.89 -7.74; Ru -4.47 3.87 5.78; Al 2.98 5.87 5.18; Al -2.98 5.86 5.18; Ru 4.47 -5.44 4.54; Ru -4.47 -0.13 7.12; Ru -4.47 -1.79 -7.01; Ru -4.47 -4.47 -5.77; Al -2.98 -2.12 7.78; Al 2.99 -2.12 7.78; Al 0.00 -3.74 -7.77; Ru 1.49 4.83 -7.02; Ru -1.49 4.83 -7.02; Al 2.99 -4.74 6.60; Al -2.99 -4.74 6.60; Ru 1.49 0.92 -8.50; Ru -1.49 0.92 -8.50; Al -2.98 2.89 -7.73; Al 2.98 2.89 -7.73; Ru -4.47 6.17 -4.41; Al 0.00 -1.16 -8.86; Al 0.00 4.55 7.77; Ru -1.49 2.57 8.50; Ru 1.49 2.57 8.50; Al 0.00 0.55 9.04; Al 0.00 -6.47 -6.39; Al 2.98 -3.74 -7.77; Al -2.98 -3.74 -7.77; Al -2.98 -1.16 -8.86; Al 2.98 -1.16 -8.86; Al -2.98 4.55 7.77; Al 2.98 4.55 7.77; Al -2.98 0.55 9.04; Al 2.98 0.55 9.04; Al 2.98 -6.47 -6.39; Al -2.98 -6.47 -6.39; Ru -4.47 4.83 -7.02; Ru -1.49 -4.03 8.63; Ru 1.49 -4.03 8.63; Ru 4.47 0.92 -8.50; Ru -1.49 6.57 7.16; Ru 1.49 6.57 7.16; Ru -4.47 2.57 8.50; Ru -1.49 -1.41 9.88; Ru 1.49 -1.41 9.88; Ru -1.49 -5.79 -8.43; Ru 1.49 -5.79 -8.43; Al 0.00 1.83 -10.24; Al 0.00 5.49 -8.85; Ru 1.49 -2.95 -9.95; Ru -1.49 -2.95 -9.95; Ru -4.47 -4.03 8.63; Ru 4.47 6.57 7.16; Al -2.98 1.83 -10.24; Al 2.98 1.83 -10.24; Al -2.98 5.49 -8.85; Al 2.98 5.49 -8.85; Ru 4.47 -1.41 9.88; Al 0.00 -6.11 9.11; Al 0.00 3.29 10.53; Ru 1.49 3.90 -10.29; Ru -1.49 3.90 -10.29; Ru 4.47 -5.79 -8.43; Ru 1.49 1.20 11.03; Ru -1.49 1.20 11.03; Ru -1.49 5.20 9.80; Ru 1.49 5.20 9.80; Al 0.00 -3.34 10.77; Ru 0.00 -0.78 -11.26; Al 0.00 -4.94 -10.16; Ru 4.47 -2.95 -9.95; Al -2.98 -6.11 9.11; Al 2.98 -6.11 9.11; Al -2.98 3.29 10.53; Al 2.98 3.29 10.53; Al -2.98 -3.34 10.77; Al 2.98 -3.34 10.77; Ru -2.98 -0.78 -11.26; Ru 2.98 -0.78 -11.26; Al -2.98 -4.94 -10.16; Al 2.98 -4.94 -10.16; Ru 4.47 3.90 -10.29; Ru 4.47 1.20 11.03; Ru -4.47 5.20 9.80; Ru 1.49 -5.47 11.13; Ru -1.49 -5.47 11.13; Al 0.00 5.83 -11.45; Ru 4.47 -5.47 11.13; Al -2.98 5.83 -11.45; Al 2.98 5.83 -11.45"}, "run_times": ["relaxations with the learned potential PET-MAD, which propose the guest's sites, 3 runs (128 to 204 atoms): 81 to 328 s each on 16 vCPUs (AMD EPYC).", "r²SCAN relaxation, 9 runs (128 to 204 atoms): 93 to 431 s each on 8 vCPUs (AMD EPYC, Intel Xeon).", "r²SCAN single point, with a search for lower electronic states, in the DFT code, 6 runs (128 to 204 atoms): 162 to 1,358 s each on 16 vCPUs (AMD EPYC).", "r²SCAN single point, with a search for lower electronic states, in the DFT code (128 atoms): 33 s on one H100.", "PBEsol stresses of the perfect crystal, for its lattice, in the DFT code (2 atoms): 5 s on 16 vCPUs (AMD EPYC).", "PBEsol single point, with a search for lower electronic states, in the DFT code, 2 runs (128 to 204 atoms): 56 to 368 s each on 16 vCPUs (AMD EPYC).", "PBEsol single point, with a search for lower electronic states, in the DFT code, 4 runs (128 to 204 atoms): 17 to 41 s each on one H200.", "RPBE stresses of the perfect crystal, for its lattice, in the DFT code (2 atoms): 5 s on 16 vCPUs (AMD EPYC).", "RPBE single point, with a search for lower electronic states, in the DFT code, 2 runs (128 to 204 atoms): 146 to 416 s each on 16 vCPUs (AMD EPYC, Intel Xeon).", "RPBE single point, with a search for lower electronic states, in the DFT code (128 atoms): 21 s on one H100.", "r²SCAN single point, with a search for lower electronic states, in the DFT code, in which at least one calculation stopped for want of memory (204 atoms): 1,079 s on 16 vCPUs (AMD EPYC).", "r²SCAN single point, with a search for lower electronic states, in the DFT code, 4 runs (204 atoms): 72 to 294 s each on one H200.", "RPBE single point, with a search for lower electronic states, in the DFT code, 3 runs (204 atoms): 21 to 46 s each on one H200.", "r²SCAN relaxation (204 atoms): 2,306 s on 16 vCPUs (AMD EPYC).", "r²SCAN relaxation, 4 runs (204 atoms): 31 to 83 s each on one H200."]}